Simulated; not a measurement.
{"formula": "CuInGaO4", "space_group": "R3m", "property": "band gap", "method": {"name": "HSE06, without phonons or spin–orbit coupling", "program": "dft", "known_error": "In our tests on nine magnetic oxides of copper, HSE06's gap was always wider than the measured one, by 1.4 eV on average."}, "notes": ["The least direct gap is taken within one spin.", "HSE06 with spin–orbit coupling isn't set up here for magnets.", "Spin–orbit coupling, which is left out, may change this gap.", "The remaining notes are on the crystal's structure and ground state.", "Without a U, r²SCAN can turn an insulating oxide or halide with moments into a metal.", "r²SCAN can give a metal moments that are too large, or that the real one lacks, and can choose the wrong order."], "caution": "The crystal's structure or ground state is in some doubt; see the notes after the results.", "structure": {"cell": {"a": 3.395, "c": 24.27}, "sites": [["Cu", "3a", 0, 0, 0], ["In", "3a", 0, 0, 0.2145], ["Ga", "3a", 0, 0, 0.4246], ["O", "3a", 0, 0, 0.0865], ["O", "3a", 0, 0, 0.3456], ["O", "3a", 0, 0, 0.5026], ["O", "3a", 0, 0, 0.9202]], "relaxed_in": "r²SCAN", "starting_structure": "a calculated one from the Alexandria database"}, "values": {"band_gap_eV": 1.08, "gap_type": "between opposite spins", "valence_top_at": "Γ", "conduction_bottom_at": "Γ", "least_direct_gap_eV": 1.1, "least_direct_gap_at": "Γ", "band_gap_with_spin_orbit_eV": null, "sizes_of_the_largest_moments_within_atomic_spheres_μB": {"Cu": 0.77}}, "ground_state": {"method": "r²SCAN", "program": "dft", "energy_above_hull_meV_per_atom": 79, "band_gap_eV": 0.0, "magnetic_order": "ferromagnetic", "kind_of_order_is_decided_in_this_method": false}, "notes_on_the_results": {"notes": ["The valence top is in the minority spin, and the conduction bottom in the other.", "The structure was relaxed as a metal's, since r²SCAN leaves it no gap.", "The remaining notes are on the crystal's structure and ground state.", "The magnetic order is undecided, since the lowest states are too close to rank with confidence.", "The Cu ions lie on a symmetry axis and, by a rough count from the net moment, may have their d level partly filled, and no run started from a Jahn–Teller distortion that alternates from ion to ion. So r²SCAN could have missed a gap that needs such a distortion, or an order of the orbitals or charges."]}, "run_times": {"this_property": ["HSE06 single point with band energies, 2 runs (7 atoms, 256 k-points, spin-polarised): 44 s (bands at 3 k-points) and 81 s (bands at 5 k-points) on 16 vCPUs."]}}